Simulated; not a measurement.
{"formula": "C14H28Al4B2Br14N4", "space_group": "P-1", "property": "electric field gradients and quadrupole couplings", "method": {"name": "r²SCAN+rVV10", "program": "dft", "known_error": "In our tests on 74 crystals, 83 quadrupole couplings of various elements lay typically 10% from the measured ones, and within 25% four times in five, though small ones can be far off."}, "notes": ["The gradients are for atoms at rest. Vzz is the tensor's principal value of largest size. A coupling is the size of eQVzz/h, for the isotope's tabulated quadrupole moment Q (Stone, IAEA, INDC(NDS)-0833, 2021). A site's number counts its element's sites in the structure's order.", "Our tests had no ²H, and no ¹⁴N in a molecule. Where water or a CH₃, NH₃ or NH₄ group turns, a measured coupling is an average, and can be far smaller.", "The remaining notes are on the crystal's structure and ground state.", "In a crystal of molecules, the gap in r²SCAN+rVV10 was typically 35 to 45% narrower than by G₀W₀ in our tests."], "caution": "Some of these results are doubtful; see the notes after them.", "structure": {"cell": {"a": 9.431, "b": 9.327, "c": 11.432, "alpha": 97.22, "beta": 92.41, "gamma": 93.23}, "sites": [["N", "2i", 0.0004, 0.3667, 0.2156], ["N", "2i", 0.152, 0.2916, 0.3373], ["H", "2i", 0.06, 0.2977, 0.9719], ["H", "2i", 0.0663, 0.4032, 0.6127], ["H", "2i", 0.0721, 0.8294, 0.9928], ["H", "2i", 0.0816, 0.4361, 0.8131], ["H", "2i", 0.0919, 0.5583, 0.5034], ["H", "2i", 0.1066, 0.1239, 0.9955], ["H", "2i", 0.1208, 0.5822, 0.9279], ["H", "2i", 0.1734, 0.2029, 0.4962], ["H", "2i", 0.2117, 0.5766, 0.7956], ["H", "2i", 0.2549, 0.0166, 0.2682], ["H", "2i", 0.2591, 0.0471, 0.1191], ["H", "2i", 0.2648, 0.3756, 0.4952], ["H", "2i", 0.3313, 0.2204, 0.4178], ["H", "2i", 0.3795, 0.1469, 0.2244], ["Al", "2i", 0.2626, 0.9811, 0.7092], ["Al", "2i", 0.4777, 0.6506, 0.2055], ["B", "2i", 0.0058, 0.4976, 0.5765], ["C", "2i", 0.0387, 0.2104, 0.0253], ["C", "2i", 0.0502, 0.3869, 0.3297], ["C", "2i", 0.0694, 0.2593, 0.1522], ["C", "2i", 0.1103, 0.5516, 0.833], ["C", "2i", 0.1664, 0.212, 0.2296], ["C", "2i", 0.2348, 0.2715, 0.4436], ["C", "2i", 0.2704, 0.0997, 0.2099], ["Br", "2i", 0.0635, 0.1089, 0.7148], ["Br", "2i", 0.2388, 0.6647, 0.1716], ["Br", "2i", 0.2487, 0.8093, 0.5464], ["Br", "2i", 0.3304, 0.8966, 0.8796], ["Br", "2i", 0.3833, 0.3261, 0.9492], ["Br", "2i", 0.4619, 0.1305, 0.6531], ["Br", "2i", 0.4744, 0.532, 0.6862]], "relaxed_in": "r²SCAN+rVV10", "starting_structure": "a measured one from the Crystallography Open Database"}, "values": {"sites": {"N1": {"Vzz_1e21_V_per_m2": -4.17, "asymmetry": 0.05, "isotope": "14N", "quadrupole_coupling_size_MHz": 2.06, "highest_NQR_line_MHz": 1.57}, "N2": {"Vzz_1e21_V_per_m2": -4.31, "asymmetry": 0.09, "isotope": "14N", "quadrupole_coupling_size_MHz": 2.13, "highest_NQR_line_MHz": 1.65}, "H1": {"Vzz_1e21_V_per_m2": 2.81, "asymmetry": 0.03, "isotope": "2H", "quadrupole_coupling_size_MHz": 0.194, "highest_NQR_line_MHz": 0.147}, "H2": {"Vzz_1e21_V_per_m2": 1.97, "asymmetry": 0.03, "isotope": "2H", "quadrupole_coupling_size_MHz": 0.136, "highest_NQR_line_MHz": 0.103}, "H3": {"Vzz_1e21_V_per_m2": 2.74, "asymmetry": 0.03, "isotope": "2H", "quadrupole_coupling_size_MHz": 0.19, "highest_NQR_line_MHz": 0.143}, "H4": {"Vzz_1e21_V_per_m2": 2.74, "asymmetry": 0.07, "isotope": "2H", "quadrupole_coupling_size_MHz": 0.189, "highest_NQR_line_MHz": 0.145}, "H5": {"Vzz_1e21_V_per_m2": -1.18, "asymmetry": 0.28, "isotope": "2H", "quadrupole_coupling_size_MHz": 0.082, "highest_NQR_line_MHz": 0.067}, "H6": {"Vzz_1e21_V_per_m2": 2.81, "asymmetry": 0.04, "isotope": "2H", "quadrupole_coupling_size_MHz": 0.194, "highest_NQR_line_MHz": 0.148}, "H7": {"Vzz_1e21_V_per_m2": 2.76, "asymmetry": 0.09, "isotope": "2H", "quadrupole_coupling_size_MHz": 0.191, "highest_NQR_line_MHz": 0.148}, "H8": {"Vzz_1e21_V_per_m2": 2.68, "asymmetry": 0.07, "isotope": "2H", "quadrupole_coupling_size_MHz": 0.185, "highest_NQR_line_MHz": 0.142}, "H9": {"Vzz_1e21_V_per_m2": 2.7, "asymmetry": 0.08, "isotope": "2H", "quadrupole_coupling_size_MHz": 0.186, "highest_NQR_line_MHz": 0.143}, "H10": {"Vzz_1e21_V_per_m2": 2.75, "asymmetry": 0.03, "isotope": "2H", "quadrupole_coupling_size_MHz": 0.19, "highest_NQR_line_MHz": 0.144}, "H11": {"Vzz_1e21_V_per_m2": 2.81, "asymmetry": 0.05, "isotope": "2H", "quadrupole_coupling_size_MHz": 0.194, "highest_NQR_line_MHz": 0.148}, "H12": {"Vzz_1e21_V_per_m2": 2.76, "asymmetry": 0.08, "isotope": "2H", "quadrupole_coupling_size_MHz": 0.191, "highest_NQR_line_MHz": 0.147}, "H13": {"Vzz_1e21_V_per_m2": 2.79, "asymmetry": 0.09, "isotope": "2H", "quadrupole_coupling_size_MHz": 0.192, "highest_NQR_line_MHz": 0.149}, "H14": {"Vzz_1e21_V_per_m2": 2.73, "asymmetry": 0.03, "isotope": "2H", "quadrupole_coupling_size_MHz": 0.188, "highest_NQR_line_MHz": 0.143}, "Al1": {"Vzz_1e21_V_per_m2": 2.6, "asymmetry": 0.3, "isotope": "27Al", "quadrupole_coupling_size_MHz": 9.21, "highest_NQR_line_MHz": 2.71}, "Al2": {"Vzz_1e21_V_per_m2": 3.08, "asymmetry": 0.22, "isotope": "27Al", "quadrupole_coupling_size_MHz": 10.9, "highest_NQR_line_MHz": 3.25}, "B": {"Vzz_1e21_V_per_m2": -2.29, "asymmetry": 0.96, "isotope": "11B", "quadrupole_coupling_size_MHz": 2.25, "highest_NQR_line_MHz": 1.28}, "C1": {"Vzz_1e21_V_per_m2": 1.23, "asymmetry": 0.33}, "C2": {"Vzz_1e21_V_per_m2": -2.19, "asymmetry": 0.68}, "C3": {"Vzz_1e21_V_per_m2": -2.35, "asymmetry": 0.34}, "C4": {"Vzz_1e21_V_per_m2": 4.05, "asymmetry": 0.05}, "C5": {"Vzz_1e21_V_per_m2": -2.39, "asymmetry": 0.31}, "C6": {"Vzz_1e21_V_per_m2": 3.9, "asymmetry": 0.06}, "C7": {"Vzz_1e21_V_per_m2": 1.27, "asymmetry": 0.21}, "Br1": {"Vzz_1e21_V_per_m2": 28.9, "asymmetry": 0.14, "Vzz_axis": "towards a neighbouring Al", "isotope": "79Br", "quadrupole_coupling_size_MHz": 216, "highest_NQR_line_MHz": 108}, "Br2": {"Vzz_1e21_V_per_m2": 29.0, "asymmetry": 0.03, "Vzz_axis": "towards a neighbouring Al", "isotope": "79Br", "quadrupole_coupling_size_MHz": 216, "highest_NQR_line_MHz": 108}, "Br3": {"Vzz_1e21_V_per_m2": 28.2, "asymmetry": 0.1, "Vzz_axis": "towards a neighbouring Al", "isotope": "79Br", "quadrupole_coupling_size_MHz": 210, "highest_NQR_line_MHz": 105}, "Br4": {"Vzz_1e21_V_per_m2": 29.7, "asymmetry": 0.08, "Vzz_axis": "towards a neighbouring Al", "isotope": "79Br", "quadrupole_coupling_size_MHz": 222, "highest_NQR_line_MHz": 111}, "Br5": {"Vzz_1e21_V_per_m2": 30.6, "asymmetry": 0.03, "Vzz_axis": "towards a neighbouring Al", "isotope": "79Br", "quadrupole_coupling_size_MHz": 229, "highest_NQR_line_MHz": 114}, "Br6": {"Vzz_1e21_V_per_m2": -23.9, "asymmetry": 0.98, "isotope": "79Br", "quadrupole_coupling_size_MHz": 178, "highest_NQR_line_MHz": 102}, "Br7": {"Vzz_1e21_V_per_m2": 28.7, "asymmetry": 0.06, "Vzz_axis": "towards a neighbouring Al", "isotope": "79Br", "quadrupole_coupling_size_MHz": 214, "highest_NQR_line_MHz": 107}}}, "ground_state": {"method": "r²SCAN+rVV10", "program": "dft", "energy_above_hull_meV_per_atom": 139, "magnetic_order": "none"}, "notes_on_the_results": {"notes": ["By Löwdin's projections, Br2's p orbital along the axis of Vzz holds 1.63 electrons, and the two across it 1.91 each on average; Br4's p orbital along the axis of Vzz holds 1.62 electrons, and the two across it 1.90 each on average; Br5's p orbital along the axis of Vzz holds 1.62 electrons, and the two across it 1.90 each on average. These counts move charge from anions to cations, so they compare only between sites with like neighbours, and to about 0.03 electron. In our tests such counts followed large changes of a gradient, but not always those of about 10%.", "Where the asymmetry is near 1, Vzz's sign and axis say little."]}, "run_times": {"this_property": ["r²SCAN+rVV10 single point with electric field gradients (66 atoms, 40 k-points): 42 s on 16 vCPUs (AMD EPYC).", "r²SCAN+rVV10 single point (66 atoms, 40 k-points): 79 s on 16 vCPUs (Intel Xeon).", "Together these used 32 vCPU-minutes."]}}